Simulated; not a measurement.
{"formula": "RbSnSeS2", "space_group": "P-1", "property": "spin–orbit splittings at the band edges", "method": {"name": "r²SCAN with spin–orbit coupling", "program": "dft", "known_error": "In our tests on 11 semiconductors with no atom heavier than tellurium, r²SCAN's split-off energies were typically 5% under the measured ones (in Carrier and Wei, arXiv:cond-mat/0403409), while its gaps are usually too narrow, and its spin splittings have had only one test against measurement (Sakano et al., arXiv:1205.3005)."}, "notes": ["The bands, and so the gap, were made self-consistent with spin–orbit coupling, with no atom moved.", "The crystal has an inversion, which with time reversal keeps every level twofold, so no band's spins are split.", "Coordinates of k are in the reciprocal axes of the conventional cell.", "The remaining notes are on the crystal's structure and ground state.", "The gap in r²SCAN+rVV10 is typically 20 to 30% too narrow, by our tests."], "caution": "The crystal's structure or ground state is in some doubt; see the notes after the results.", "values": {"r²SCAN_gap_without_the_coupling_eV": 1.45, "r²SCAN_gap_with_the_coupling_eV": 1.45, "valence_top_at": "zone-boundary point k = (0.5, −0.5, 0)", "conduction_bottom_at": "zone-boundary point k = (0, 0.5, 0)", "valence_spin_splitting_meV": 0, "valence_spin_splitting_coefficient_α_eV_Å": 0, "conduction_spin_splitting_meV": 0, "conduction_spin_splitting_coefficient_α_eV_Å": 0}, "structure": {"cell": {"a": 6.836, "b": 6.65, "c": 7.762, "alpha": 95.1, "beta": 116, "gamma": 107.86}, "sites": [["Rb", "2i", 0.248, 0.1894, 0.3796], ["Sn", "2i", 0.2182, 0.5191, 0.9234], ["Se", "2i", 0.3309, 0.1889, 0.9396], ["S", "2i", 0.1652, 0.6188, 0.6071], ["S", "2i", 0.2261, 0.6862, 0.2196]], "relaxed_in": "r²SCAN+rVV10", "starting_structure": "a calculated one from the Open Quantum Materials Database"}, "ground_state": {"method": "r²SCAN+rVV10", "program": "dft", "energy_above_hull_meV_per_atom": 15, "magnetic_order": "none"}, "notes_on_the_results": {"notes": ["Without the coupling, neither edge is a threefold level that lies clear of the other bands, so no split-off energy is given.", "The remaining notes are on the crystal's structure and ground state.", "Another structure of this formula, one from OQMD in space group P-1 too but with its atoms arranged differently, lies 10 meV per atom below the crystal."]}, "run_times": {"this_property": ["r²SCAN single point (10 atoms, 36 k-points): 9 s on 4 vCPUs (Intel Xeon).", "r²SCAN single point (10 atoms, 150 k-points): 10 s on 16 vCPUs (Intel Xeon).", "r²SCAN single point with band energies (10 atoms, 36 k-points, bands at 155 k-points): 16 s on 16 vCPUs (Intel Xeon).", "r²SCAN single point with band energies, 2 runs (10 atoms, 36 k-points): 35 s (bands at 46 k-points) and 39 s (bands at 45 k-points) on 4 vCPUs (Intel Xeon).", "r²SCAN+SOC single point with band energies (10 atoms, 36 k-points, with a search for the band edges over many further k-points): 7 s on 16 vCPUs (AMD EPYC).", "Together these used 14 vCPU-minutes."]}}